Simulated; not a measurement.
{"formula": "Li2HgZrF8", "space_group": "I-4", "property": "spin–orbit splittings at the band edges", "method": {"name": "r²SCAN with spin–orbit coupling", "program": "dft", "known_error": "In our tests on 11 semiconductors with no atom heavier than tellurium, r²SCAN's split-off energies were typically 5% under the measured ones (in Carrier and Wei, arXiv:cond-mat/0403409), while its gaps are usually too narrow, and its spin splittings have had only one test against measurement (Sakano et al., arXiv:1205.3005)."}, "notes": ["The bands, and so the gap, were made self-consistent with spin–orbit coupling, with no atom moved.", "Coordinates of k are in the reciprocal axes of the conventional cell.", "The remaining notes are on the crystal's structure and ground state.", "The gap of a halide in r²SCAN is typically 25 to 35% too narrow, by our tests.", "With spin–orbit coupling a gap in r²SCAN is usually too narrow, so it needn't be nearer the real one than the gap without."], "values": {"r²SCAN_gap_without_the_coupling_eV": 4.65, "r²SCAN_gap_with_the_coupling_eV": 4.46, "valence_top_at": "near k = (0.18, 0.39, 0.04)", "conduction_bottom_at": "Γ", "valence_spin_splitting_meV": 76, "conduction_spin_splitting_meV": 0, "conduction_spin_splitting_coefficient_α_eV_Å": "under 0.05"}, "structure": {"cell": {"a": 5.114, "c": 10.727}, "sites": [["Li", "2a", 0, 0, 0], ["Li", "2c", 0, 0.5, 0.25], ["Hg", "2b", 0, 0, 0.5], ["Zr", "2d", 0, 0.5, 0.75], ["F", "8g", 0.1448, 0.2857, 0.9103], ["F", "8g", 0.1866, 0.7834, 0.3177]], "relaxed_in": "r²SCAN", "starting_structure": "a calculated one, made by putting other elements into a structure from the Materials Project or the Crystallography Open Database and relaxing it with the learned potential PET-OMat"}, "ground_state": {"method": "r²SCAN", "program": "dft", "energy_above_hull_meV_per_atom": 0, "magnetic_order": "none"}, "notes_on_the_results": {"notes": ["Without the coupling, neither edge is a threefold level that lies clear of the other bands, so no split-off energy is given.", "Spins at the valence edge: the band's two branches lie 76 meV apart. The edge is a valley away from the k-points at which time reversal makes them meet, so it has no linear coefficient. Of such points the band comes nearest to the edge at the zone-boundary point k = (0.5, 0, 0.5), 49 meV lower, near which its branches part by 2αk, with α of 0.28 eV Å roughly along [1 2 −3], 0.11 roughly along [0 3 1], and next to nothing at right angles to both.", "Spins at the conduction edge: the band's two branches lie within 1 meV of each other. Near Γ they have no splitting that is linear in k, or one with a coefficient under 0.05 eV Å."]}, "run_times": {"this_property": ["r²SCAN+SOC single point with band energies (12 atoms, 75 k-points, with a search for the band edges over many further k-points): 15 s on 16 vCPUs (Intel Xeon)."]}}